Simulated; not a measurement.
{"formula": "Y2Si9B36C", "space_group": "Cm", "property": "spin–orbit splittings at the band edges", "method": {"name": "r²SCAN with spin–orbit coupling", "program": "dft", "known_error": "In our tests on 11 semiconductors with no atom heavier than tellurium, r²SCAN's split-off energies were typically 5% under the measured ones (in Carrier and Wei, arXiv:cond-mat/0403409), while its gaps are usually too narrow, and its spin splittings have had only one test against measurement (Sakano et al., arXiv:1205.3005)."}, "notes": ["The bands, and so the gap, were made self-consistent with spin–orbit coupling, with no atom moved.", "Coordinates of k are in the reciprocal axes of the conventional cell.", "The remaining notes are on the crystal's structure and ground state.", "In an intermetallic compound, boride, carbide or silicide of a transition metal, the gap in r²SCAN can be too wide as well as too narrow."], "structure": {"cell": {"a": 12.477, "b": 10.099, "c": 7.993, "beta": 105.43}, "sites": [["Y", "4b", 0.0007, 0.2492, -0.0008], ["Si", "2a", 0.0134, 0, 0.8352], ["Si", "2a", 0.1779, 0, 0.0724], ["Si", "2a", 0.3191, 0, 0.9275], ["Si", "2a", 0.4868, 0, 0.1583], ["Si", "2a", 0.7955, 0, 0.4554], ["Si", "4b", 0.2121, 0.1946, 0.2446], ["Si", "4b", 0.2899, 0.1934, 0.7529], ["B", "2a", 0.6249, 0, 0.0536], ["B", "2a", 0.7328, 0, 0.7726], ["B", "2a", 0.7562, 0, 0.203], ["B", "2a", 0.872, 0, 0.9332], ["B", "4b", 0.0151, 0.1571, 0.6743], ["B", "4b", 0.0385, 0.0866, 0.4789], ["B", "4b", 0.0541, 0.3251, 0.6985], ["B", "4b", 0.0931, 0.2209, 0.376], ["B", "4b", 0.1035, 0.3709, 0.5159], ["B", "4b", 0.1328, 0.2069, 0.6053], ["B", "4b", 0.1397, 0.41, 0.8698], ["B", "4b", 0.215, 0.3552, 0.0794], ["B", "4b", 0.2833, 0.3567, 0.9081], ["B", "4b", 0.358, 0.4099, 0.1237], ["B", "4b", 0.3708, 0.1996, 0.3929], ["B", "4b", 0.4021, 0.3546, 0.4929], ["B", "4b", 0.4108, 0.214, 0.6248], ["B", "4b", 0.4472, 0.3216, 0.3019], ["B", "4b", 0.4631, 0.0837, 0.5218], ["B", "4b", 0.4901, 0.1515, 0.3272], ["C", "2a", 0.6836, 0, 0.564]], "relaxed_in": "r²SCAN", "starting_structure": "a guess, made by putting other elements into another crystal's structure, and relaxing or resizing it with learned potentials"}, "values": {"r²SCAN_gap_without_the_coupling_eV": 1.33, "r²SCAN_gap_with_the_coupling_eV": 1.33, "valence_top_at": "zone-boundary point k = (0, 0, 0.5)", "conduction_bottom_at": "Γ", "valence_spin_splitting_meV": 0, "valence_spin_splitting_coefficient_α_eV_Å": "under 0.05", "conduction_spin_splitting_meV": 0, "conduction_spin_splitting_coefficient_α_eV_Å": "under 0.05"}, "ground_state": {"method": "r²SCAN", "program": "dft", "energy_above_hull_meV_per_atom": 0, "magnetic_order": "none"}, "notes_on_the_results": {"notes": ["Without the coupling, neither edge is a threefold level that lies clear of the other bands, so no split-off energy is given.", "Spins at the valence edge: the band's two branches lie within 1 meV of each other. Near the zone-boundary point k = (0, 0, 0.5) they have no splitting that is linear in k, or one with a coefficient under 0.05 eV Å. The fit gives about 0.005, which is too small to be resolved here.", "Spins at the conduction edge: the band's two branches lie within 1 meV of each other. Near Γ they have no splitting that is linear in k, or one with a coefficient under 0.05 eV Å."]}, "run_times": {"this_property": ["r²SCAN+SOC single point with band energies (48 atoms, 24 k-points, with a search for the band edges over many further k-points): 2.1 min on 16 vCPUs (AMD EPYC)."]}}